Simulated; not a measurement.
{"formula": "CdZn3S4", "space_group": "P-43m", "property": "point defect", "of": {"defect": "S on Cd's site"}, "method": {"name": "HSE06 supercell at one k-point, with the atoms held where r²SCAN left them after a search in PBEsol, and corrected for its size", "program": "VASP 6.6.1, with our DFT code for the band gap and the permittivities, and pydefect 0.10.1 for the correction", "known_error": "This sort of defect wasn't checked systematically, but donors' levels deeper than 0.1 eV were 0.3 eV from measured ones on average, and anion vacancies' 0.5 eV."}, "notes": ["VASP then ran HSE06 on six of the defect's structures and on the perfect cell, with the atoms held. Those are the states that were stable in r²SCAN or might become so, and the hybrid hasn't tested any other charge. The valence-band top is the perfect cell's highest level, moved by r²SCAN's step from its k-point to the true top, and the gap of 2.9 eV is HSE06's by our DFT code.", "Only the nearest neighbours are listed, so longer bonds may be left out.", "The remaining notes are on the crystal's structure and ground state.", "The gap in r²SCAN is typically 20 to 30% too narrow, by our tests."], "caution": "Some of these results are doubtful; see the notes after them.", "values": {"host_band_gap_eV": 2.94, "stable_charges": [3, 2, 1, 0, -2], "further_charges_may_be_stable": true, "transition_levels": [{"charges": "+3/+2", "above_valence_band_eV": 0.06, "below_conduction_band_eV": 2.88}, {"charges": "+2/+1", "above_valence_band_eV": 0.14, "below_conduction_band_eV": 2.8}, {"charges": "+1/0", "above_valence_band_eV": 0.87, "below_conduction_band_eV": 2.07}, {"charges": "0/-2", "above_valence_band_eV": 1.99, "below_conduction_band_eV": 0.95}]}, "structure": {"cell": {"a": 5.511}, "sites": [["Cd", "1a", 0, 0, 0], ["Zn", "3c", 0, 0.5, 0.5], ["S", "4e", 0.2625, 0.2625, 0.2625]], "relaxed_in": "r²SCAN", "starting_structure": "a calculated one from the Materials Project"}, "ground_state": {"method": "r²SCAN", "program": "our DFT code", "energy_above_hull_meV_per_atom": 18, "magnetic_order": "none"}, "notes_on_the_results": {"notes": ["Charges from +4 to −2 were calculated, in a supercell of 48 atoms whose images lie 9.5 Å apart. There, at one mean-value k-point, away from Γ, VASP relaxed 25 defect structures with PBEsol, and then, with r²SCAN, the best at each charge that the defect held. A relaxation stops, often at its first step in the second functional, once it is predicted to gain under 4 meV more in the first or 8 meV in the second, and that gain is counted. One that runs out of steps may have up to 50 meV left. The size correction (after Kumagai and Oba) uses a static permittivity of 8.8.", "As the Fermi level rises through the gap, the defect's charge goes from +3 to +2, then +1, then 0, then −2. (+3/+2) lies 0.06 eV above the valence-band top and 2.88 eV below the conduction-band bottom. (+2/+1) lies 0.14 eV above the valence-band top and 2.80 eV below the conduction-band bottom. (+1/0) lies 0.87 eV above the valence-band top and 2.07 eV below the conduction-band bottom. (0/−2) lies 1.99 eV above the valence-band top and 0.95 eV below the conduction-band bottom. It takes more than one electron at once, but there the charge −1 lies 0.01 eV higher, so near that a negative U isn't shown.", "Counting from the valence-band top, the study from r²SCAN's energies, in the same gap, has (+2/+1) at 0.26 eV; (+1/0) at 0.87 eV; (0/−1) at 1.93 eV; (−1/−2) at 2.00 eV.", "At a charge of +3, with one unpaired electron and 64% of the atoms' spin on one S, it has 3 S at 2.05 to 2.14 Å, where Cd had 4 S at 2.51 Å (of which 1 S is now 2.85 Å away). At a charge of +2, it has 4 S at 2.08 to 2.66 Å, where Cd had 4 S at 2.51 Å. At a charge of +1, with one unpaired electron and 82% of the atoms' spin on three S, it has 2 S at 2.10 to 2.14 Å, where Cd had 4 S at 2.51 Å (of which 2 S are now 2.86 Å away), and lies 0.5 Å off the site. At a charge of 0, it has 3 S at 2.33 to 2.41 Å, where Cd had 4 S at 2.51 Å (of which 1 S is now 3.21 Å away), and lies 0.8 Å off the site. At a charge of −2, it has 1 S at 2.04 Å and 1 Zn at 2.26 Å, where Cd had 4 S at 2.51 Å (of which 3 S are now 3.06 to 3.64 Å away), and lies 1.7 Å off the site, and one S atom has moved 0.9 Å away from the defect's site.", "That near the valence-band top, and at so high a charge, (+3/+2) and (+2/+1) may not lie in the gap at all, given the error of the correction for the cell's size.", "The charge +2 is stable by only 0.04 eV, which is within this method's error, so it may not be stable at all. HSE06 often makes so wide a gap too narrow, by a few tenths of an eV or, in the widest, by over 2 eV, so levels may lie further from one edge or both than is given, and one just inside the true gap may be missed."]}, "run_times": {"this_property": ["Our DFT code, r²SCAN single point (8 atoms, 54 k-points): 9 s on 4 vCPUs (Intel Xeon).", "Our DFT code, HSE06 single point with band energies (8 atoms, 54 k-points, bands at 1 k-point): 18 s on 16 vCPUs (AMD EPYC).", "Our DFT code, r²SCAN single point with band energies (8 atoms, 108 k-points, bands at 4 k-points): 9 s on 4 vCPUs (AMD EPYC).", "Our DFT code, r²SCAN DFPT Γ-point phonons, permittivity and Born charges with their ground state (8 atoms, 5×5×5 k-mesh, further k-points of its own for the field's response): 16 s on 16 vCPUs (AMD EPYC).", "pydefect, finite-size charge corrections, 31 runs: 2 to 4 s each on 4 vCPUs, summing to 65 s.", "Its runs, timed or not, include those on the perfect crystal, and the semilocal search for the defect's structures."]}}